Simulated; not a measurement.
{"material": "amorphous Ge₈Se₆₁S₃₁", "nominal_atomic_percent": {"Ge": 8.0, "S": 31.0, "Se": 61.0}, "how_its_cells_were_made": "A learned potential (a NEP) cooled 6 melts of about 100 atoms (starting temperature 1200 K) at 0.7 K/ps, under 0.3 GPa, and another, PET-MAD, annealed them. VASP, in r²SCAN+rVV10 without spin, then relaxed each glass's atoms and volume at 0 K. The melts were cooled under a load, which was chosen to bring six trial glasses near their measured densities. So fast a quench leaves more disorder than a real glass has, and the composition may really crystallise or unmix.", "cells": 6, "density": {"method": "The volume that VASP's r²SCAN+rVV10 gave after the learned potential's quench.", "known_error": "It was about 4% under the measured density in 32 chalcogenide glasses and films.", "g_per_cm3": 3.59}, "thermal_conductivity": {"method": "Calculated by the harmonic theory of Allen and Feldman, in r²SCAN+rVV10 without spin, by our plane-wave PAW DFT code. That relaxed each cell's atoms again at its volume, to 0.003 eV/Å, and found its force constants by perturbation theory, at 300 eV and Γ. They were interpolated to 4×4×4 wavevectors, with the long-ranged forces of the Born charges. A mode's diffusivity sums its couplings to the others by the heat flux, and we gave that sum's delta function a Gaussian's standard deviation of 0.41 to 0.43 meV, which is four spacings of the lower half of the modes. The modes have Bose–Einstein statistics, and the structure is frozen at every temperature. Anharmonicity, the long free paths of sound waves, any electrons' heat and a film's interfaces are left out.", "known_error": "It usually reads low, and it failed its check on changes. For about 35 chalcogenide glasses and films at room temperature, it gave a median of about 0.75 of the measured value, and 0.6 to 1.15 for eight in ten. Most bulk selenides read about 0.7, as did Ge₂Sb₂Te₅, the best-measured film, while one laboratory's films and two Te-rich glasses mostly read high. It followed the changes among bulk Ge–Ga–Se glasses, but among like tellurides it did worse than assuming none. Other temperatures are unchecked, and many such glasses soften or crystallise below 600 K.", "numerical_tests": "In tests on about ten chalcogenide cells, another k-point moved the value at 300 K by up to 4%, and the recommended 500 eV by about 1% at most. Leaving out the Born charges' forces lowered it by 2 to 6%. VASP's force constants, with our own sum, gave 7% more in one cell. Twice the atoms moved GeSe₂'s by −1 ± 3%.", "cautions": ["Some of these results are doubtful; see the notes after them."], "at_300_k_w_per_m_k": 0.129, "its_standard_error_over_the_cells": 0.002, "by_cell_at_300_k_w_per_m_k": {"1": 0.136, "2": 0.13, "3": 0.126, "4": 0.126, "5": 0.132, "6": 0.124}, "thermal_diffusivity_at_300_k_mm2_per_s": 0.0995, "by_temperature_w_per_m_k": {"100 K": 0.12, "150 K": 0.125, "200 K": 0.127, "250 K": 0.128, "300 K": 0.129, "400 K": 0.13, "500 K": 0.13, "600 K": 0.13}, "notes_on_the_results": {"cautions": ["In cells 1 and 2, some interpolated modes away from Γ are imaginary, and are left out."]}}, "minimum_thermal_conductivity": {"method": "Cahill and Pohl's formula, for comparison, with the speeds of sound from Voigt's averages of VASP's r²SCAN+rVV10 elastic constants. For those a learned potential proposed how the ions follow a strain.", "known_error": "It reads high. For about 35 chalcogenides, the value at 300 K was a median 1.3 times the measured one, and 1.1 to 2.1 for eight in ten. Such cells' Young's moduli average about 14% under the measured ones, so the speeds are probably a little low.", "longitudinal_and_transverse_speeds_km_per_s": [2.15, 1.12], "at_300_k_w_per_m_k": 0.25, "at_high_temperature_w_per_m_k": 0.26}, "thermodynamics": {"method": "Our harmonic sums over the same r²SCAN+rVV10 modes of our DFT code, at constant volume.", "known_error": "They weren't checked against measurements. They leave out anharmonicity, expansion, the glass transition and the configurational entropy.", "heat_capacity_j_per_g_k": {"100 K": 0.251, "150 K": 0.304, "200 K": 0.333, "250 K": 0.351, "300 K": 0.361, "400 K": 0.373, "500 K": 0.379, "600 K": 0.382}, "vibrational_entropy_at_300_k_j_per_k_and_mole_of_atoms": 39.8, "zero_point_energy_mev_per_atom": 31.1}, "vibrations": {"method": "Our sums over the same harmonic r²SCAN+rVV10 modes and Allen–Feldman diffusivities of our DFT code, with the cells pooled. A participation ratio is 1 where all atoms share a mode's energy equally.", "known_error": "They weren't checked against measurements. In four cells of various glasses, VASP's wavenumbers agreed within about 5 cm⁻¹ (root mean square). So small a cell describes the lowest band poorly, and overstates a localised mode's participation ratio.", "columns": ["per cent of the modes", "their mean diffusivity in mm²/s", "per cent of the conductivity at 300 K", "their mean participation ratio at Γ", "per cent of the infrared intensity at Γ, by the Born charges of every cell"], "by_wavenumber_per_cm": {"0 to 50": [18.5, 0.274, 54.9, 0.43, 1.2], "50 to 100": [21.9, 0.134, 31.7, 0.4, 3.9], "100 to 150": [15.2, 0.059, 9.4, 0.27, 5.7], "150 to 200": [7.7, 0.016, 1.3, 0.09, 4.5], "200 to 250": [9.6, 0.011, 1.0, 0.08, 11.7], "250 to 300": [8.5, 0.008, 0.6, 0.06, 16.2], "300 to 350": [6.3, 0.006, 0.3, 0.04, 17.6], "350 to 400": [9.5, 0.009, 0.7, 0.05, 33.5], "400 to 450": [1.7, 0.003, 0.0, 0.03, 4.3], "450 to 500": [0.8, 0.0, 0.0, 0.02, 0.7], "500 to 550": [0.3, 0.0, 0.0, 0.02, 0.5], "550 to 600": [0.1, 0.0, 0.0, 0.02, 0.2]}}, "dielectric_response": {"method": "Perturbation theory in r²SCAN+rVV10 by our DFT code, on one shifted k-point, with the ions' part from the harmonic modes at Γ. One soft mode can dominate that part in a cell, so these are medians over every cell.", "known_error": "These weren't checked against measurements, and defect levels in a quenched cell's gap can inflate them. In 99 chalcogenide cells the electronic constant was a median 6% above that of a method in VASP, and the static one 9%. In cell 4, the program warned that the k-points may be too few for this response.", "electronic_dielectric_constant": 6.23, "static_dielectric_constant": 7.49, "mean_born_charges_e": {"Ge": 2.47, "S": -0.53, "Se": -0.05}}, "run_times": ["r²SCAN+rVV10 relaxation, perturbation theory with a field and Allen–Feldman sums in our DFT code, 6 runs (100 atoms): 821 to 1,097 s each on 16 vCPUs (AMD EPYC)."]}